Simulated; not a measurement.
{"formula": "Ca2Zn4Ga3Sn", "space_group": "P-4m2", "property": "Mössbauer parameters", "of": {"nucleus": "119Sn"}, "method": {"name": "r²SCAN", "program": "dft", "known_error": "In our tests its isomer shifts missed 27 measured ones by 0.12 mm/s on average, and its splittings were typically a quarter off, and too large for tin(II)."}, "notes": ["The parameters are for atoms at rest. Velocities are for the γ ray of 23.87 keV. The splitting has the sign of eQVzz, for the excited level's tabulated quadrupole moment Q of −132 mb (Stone, IAEA, INDC(NDS)-0833, 2021).", "The isomer shift is against CaSnO₃ or SnO₂, from the density at the nucleus by a straight line that is fitted to the measured shifts of 27 sites. How well it ranks similar crystals hasn't been tested.", "Spin–orbit coupling is left out, which can move the gradients at and beside Sn. In our tests it moved some heavy elements' by next to nothing, and Bi's in Bi₂Se₃ by over half.", "The remaining notes are on the crystal's structure and ground state.", "r²SCAN puts grey tin, the reference for Sn, about 0.1 eV per atom too far below white tin, the metal (against the real difference in Mehl et al., arXiv:2010.07168). So a metal's formation energy can be about 0.1 eV too high for each Sn atom, as our fit to measured intermetallics also finds, with a wide scatter. That changes its energy above the hull only where elemental Sn is a competing phase."], "values": {"sites": {"Sn": {"isomer_shift_mm_per_s": 1.99, "quadrupole_splitting_mm_per_s": 0.92, "Vzz_1e21_V_per_m2": -11.1, "asymmetry": 0, "Vzz_axis": "along c"}}}, "structure": {"cell": {"a": 4.219, "c": 11.132}, "sites": [["Ca", "2g", 0, 0.5, 0.2354], ["Zn", "1a", 0, 0, 0], ["Zn", "1b", 0.5, 0.5, 0], ["Zn", "2g", 0, 0.5, 0.6511], ["Ga", "1c", 0.5, 0.5, 0.5], ["Ga", "2g", 0, 0.5, 0.8698], ["Sn", "1d", 0, 0, 0.5]], "relaxed_in": "r²SCAN", "starting_structure": "a calculated one from the Alexandria database"}, "ground_state": {"method": "r²SCAN", "program": "dft", "energy_above_hull_meV_per_atom": 44, "magnetic_order": "none"}, "notes_on_the_results": {"notes": ["By Löwdin's projections, Sn's valence shell holds 1.46 s and 3.15 p electrons, of which the p orbital along the axis of Vzz holds 1.26 electrons, and the two across it 0.95 each on average. These counts move charge from anions to cations, so they compare only between sites with like neighbours, and to about 0.03 electron. In our tests such counts followed large changes of a gradient, but not always those of about 10%. In a few test crystals an s electron was worth about +3.6 mm/s of shift, and a p electron −0.4."]}, "run_times": {"this_property": ["r²SCAN single point with electric field gradients, 2 runs (10 atoms): 20 s (968 k-points) and 23 s (1,960 k-points) on 16 vCPUs (AMD EPYC).", "r²SCAN single point (10 atoms, 432 k-points): 37 s on 4 vCPUs (AMD EPYC).", "Together these used 14 vCPU-minutes."]}}